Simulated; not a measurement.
{"formula": "Ca3SbBO3", "space_group": "P6_3/mmc", "property": "point defect", "of": {"defect": "Li on Ca's site", "site": ["Ca", "4f", "1/3", "2/3", 0.6135]}, "method": {"name": "DD-RSH-CAM supercell at one k-point, with the atoms held where r²SCAN left them after a search in PBEsol, and corrected for its size", "program": "VASP 6.6.1, with our DFT code for the band gap and the permittivities, and pydefect 0.10.1 for the correction", "known_error": "Four deep acceptors' levels were 0.4 to 1.2 eV deeper than measured."}, "notes": ["The remaining notes are on the crystal's structure and ground state.", "The gap in r²SCAN is typically 20 to 30% too narrow, by our tests.", "With spin–orbit coupling a gap in r²SCAN is usually too narrow, so it needn't be nearer the real one than the gap without."], "caution": "Some of these results are doubtful; see the notes after them.", "structure": {"cell": {"a": 5.132, "c": 12.781}, "sites": [["Ca", "2b", 0, 0, 0.25], ["Ca", "4f", "1/3", "2/3", 0.6135], ["Sb", "2a", 0, 0, 0], ["B", "2c", "1/3", "2/3", 0.25], ["O", "6h", 0.4879, 0.9758, 0.25]], "relaxed_in": "r²SCAN", "starting_structure": "a calculated one, made by putting other elements into a structure from the Materials Project or the Crystallography Open Database and relaxing it with the learned potential PET-OMat"}, "values": {"stable_charges": null, "transition_levels": null}, "ground_state": {"method": "r²SCAN", "program": "our DFT code", "energy_above_hull_meV_per_atom": 0, "magnetic_order": "none"}, "notes_on_the_results": {"notes": ["Charges from +1 to −1 were calculated, in a supercell of 64 atoms whose images lie 10.3 Å apart. There, at one mean-value k-point, away from Γ, VASP relaxed eight defect structures with PBEsol, and then, with r²SCAN, the best at each charge that the defect held. A relaxation stops, often at its first step in the second functional, once it is predicted to gain under 4 meV more in the first or 8 meV in the second, and that gain is counted. One that runs out of steps may have up to 50 meV left. The size correction (after Kumagai and Oba) uses a static permittivity of 10.0 to 13.8 by axis. Of two sites it is on the one that is lowest at a charge of −1, by 0.03 eV in PBEsol. Its other charges were started only there, and on another site its levels may differ.", "VASP then ran DD-RSH-CAM on three of the defect's structures and on the perfect cell, with the atoms held. Those are the states that were stable in r²SCAN or might become so, and the hybrid hasn't tested any other charge. The valence-band top is the perfect cell's highest level, moved by r²SCAN's step from its k-point to the true top, and the gap of 3.4 eV is DD-RSH-CAM's by our DFT code. These values leave out spin–orbit coupling, which narrows the ground state's gap by 0.16 eV. DD-RSH-CAM's share of exact exchange falls from 100% at short range to 20% at long range, which is the inverse of the crystal's electronic permittivity, and is half way between at 0.4 Å.", "Its levels in DD-RSH-CAM aren't settled, since not every run finished soundly.", "Counting from the valence-band top, the study from r²SCAN's energies, in HSE06's gap of 2.9 eV, has (0/−1) at 0.86 eV. That puts (0/−1) 2.03 eV below HSE06's conduction-band bottom. That study's energy at a charge of 0 isn't plain r²SCAN's, whose self-interaction tends to spread a carrier. The trapped hole's energy is taken from its orbital, as calculated in the same structure without that carrier.", "These further numbers aren't settled. DD-RSH-CAM has only a state at a charge of −1, and so no level."]}, "run_times": {"this_property": ["Our DFT code, r²SCAN DFPT permittivity and Born charges with their ground state (16 atoms, 81 k-points, further k-points of its own for the field's response): 25 s on 16 vCPUs (AMD EPYC).", "Our DFT code, RPA@r²SCAN dielectric matrix at one q-point with its ground state (16 atoms, 4 k-points, 1,216 empty bands, 150 eV screening cutoff): 32 s on 16 vCPUs (Intel Xeon).", "Our DFT code, DD-RSH-CAM single point (16 atoms, 50 k-points): 65 s on 16 vCPUs (Intel Xeon).", "Our DFT code, DD-RSH-CAM's screened stand-in single point with band energies (16 atoms, 50 k-points, bands at 1 k-point): 71 s on 16 vCPUs (Intel Xeon).", "Our DFT code, r²SCAN single point (16 atoms, 50 k-points): 10 s on 4 vCPUs (Intel Xeon).", "Our DFT code, HSE06 single point with band energies (16 atoms, 50 k-points, bands at 1 k-point): 49 s on 16 vCPUs (Intel Xeon).", "Our DFT code, r²SCAN single point with band energies (16 atoms, 108 k-points, bands at 4 k-points): 16 s on 4 vCPUs (Intel Xeon).", "Our DFT code, r²SCAN DFPT Γ-point phonons, permittivity and Born charges with their ground state (16 atoms, 81 k-points, further k-points of its own for the field's response): 46 s on 16 vCPUs (AMD EPYC).", "pydefect, finite-size charge corrections, 14 runs: 2 to 6 s each on 4 vCPUs (Intel Xeon), summing to 37 s.", "Its runs, timed or not, include those on the perfect crystal, and the semilocal search for the defect's structures."]}}